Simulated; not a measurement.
{"material": "amorphous Cu₅₇W₃₄P₉", "family": "amorphous metals", "design": {"base": "Cu", "second": "P", "second_percent": 9, "third": "W", "third_percent": 34, "fourth": null, "fourth_percent": 0}, "nominal_atomic_percent": {"Cu": 57.0, "P": 9.0, "W": 34.0}, "method": "One cell of this glass, which learned potentials quenched from the melt and DFT then relaxed. One cell's values scatter about the glass's. So fast a quench leaves more disorder than a real glass has, and the composition may really crystallise or unmix. VASP then calculated the cells in r²SCAN at one k-point, without spin. A cell counts as relaxed if no force is over 0.15 eV/Å. For the moduli, our DFT code relaxed the atoms of this cell further, to a tolerance of 0.01 eV/Å, in r²SCAN at one k-point, at VASP's volume and with spin treated as in VASP. No atom moved by more than 0.02 Å. Our DFT code then relaxed the atoms again under each of six strains, at ±1%. A cell gives no moduli if an atom then moves by over 0.15 Å. One k-point is coarse for a metal, so a finer mesh could move the moduli either way. The moduli are Voigt's averages, an upper bound. Neighbours are counted within the mean of their solid-angle shells (but within 0.4 Å of the sum of their covalent radii for a pair of B or P with B, Si, P or Ge), and their means are over the atoms. The mean bond length averages each kind of bond's median. The formation energy is from the elements' crystals and molecules, whose runs had their own cutoff and k-meshes, with no correction.", "check_against_measurements": {"summary": "Against measurements on amorphous metals, this method's mean error, and its root-mean-square error in a change, were: density 3% high and 9% (31 cases); Young's modulus 9% low and 17% (58 cases, and 2 with no value). Over amorphous materials of all sorts, they were 1% high and 2% for 50 bond lengths, and 1% high and 13% for 53 coordination numbers. No formation energy or thermal conductivity was compared. Magnetisations were compared almost only for alloys rich in Fe, Co and Ni. The spins start parallel, so a dilute alloy can keep a moment here and really be no ferromagnet, as Co₄₅Y₅₅ did, with 0.12 T. Moduli for which DFT relaxed the atoms under strain, as here, weren't compared with measurements. In those that were, a learned potential proposed how the atoms shift, which relaxes them less fully, and so gives stiffer values. So this record's method is probably further below measured moduli, on average, than that comparison shows.", "properties": {"density": {"bar": "missed, with an error in a change of 9%, against a bar of 5.5% and 80% for predicting no change", "least_change_taken_as_resolved": "10%"}, "Young's modulus": {"bar": "unchecked", "least_change_taken_as_resolved": "22%"}}}, "caution": "Some of these results are doubtful; see the notes after them.", "atoms_in_the_cell": {"Cu": 57, "P": 9, "W": 34}, "density_g_per_cm3": 12.561, "youngs_modulus_gpa": 114.808, "mean_coordination": 12.08, "mean_bond_length_angstrom": 2.651, "formation_energy_ev_per_atom": 0.244, "bulk_modulus_gpa": 182.969, "shear_modulus_gpa": 41.137, "failures": [], "structure_from_the_learned_potential": {"cubic_cell_side_angstrom": 11.05, "positions_angstrom": {"Cu": [[6.176, 5.315, 0.842], [9.038, 6.709, 4.91], [2.915, 1.733, 4.794], [5.918, 1.108, 5.757], [10.974, 8.337, 5.374], [1.14, 8.466, 1.377], [8.447, 9.048, 5.239], [0.146, 1.391, 9.342], [5.904, 1.165, 10.517], [7.061, 0.238, 8.417], [4.943, 7.983, 10.595], [2.545, 6.923, 9.227], [9.985, 1.518, 5.611], [6.686, 7.566, 4.61], [9.784, 7.367, 1.105], [1.63, 3.058, 8.709], [0.155, 6.297, 10.383], [3.845, 0.047, 6.549], [3.104, 9.139, 7.9], [0.384, 10.925, 4.376], [1.996, 4.714, 10.468], [1.441, 11.013, 2.187], [8.459, 9.432, 7.679], [8.022, 0.195, 6.072], [4.587, 0.815, 2.621], [9.032, 10.889, 3.795], [1.708, 8.615, 3.799], [6.786, 8.778, 9.294], [2.804, 9.135, 10.346], [3.194, 7.072, 0.765], [1.007, 10.646, 10.877], [0.906, 5.366, 8.167], [4.844, 10.321, 9.154], [8.56, 5.199, 10.784], [10.638, 3.956, 9.74], [7.246, 7.428, 0.451], [5.493, 2.806, 1.331], [9.319, 1.214, 7.956], [5.621, 4.96, 3.142], [6.729, 6.248, 9.526], [10.439, 10.416, 6.684], [1.076, 10.415, 8.446], [4.483, 5.576, 10.121], [10.341, 8.883, 3.104], [5.993, 2.444, 3.688], [8.58, 9.307, 0.083], [10.831, 3.438, 6.946], [11.04, 5.886, 6.072], [6.61, 3.515, 10.314], [3.821, 3.49, 3.414], [10.039, 10.844, 1.395], [9.848, 10.389, 9.417], [1.128, 1.189, 6.803], [2.84, 0.828, 8.871], [3.789, 4.754, 1.298], [1.749, 9.734, 6.069], [8.149, 2.092, 4.278]], "P": [[10.919, 8.63, 10.482], [0.686, 2.482, 4.68], [3.115, 2.445, 1.456], [1.459, 5.862, 1.41], [7.957, 0.311, 10.648], [9.561, 7.582, 6.932], [8.473, 3.25, 9.01], [3.022, 10.61, 4.082], [3.06, 2.429, 7.034]], "W": [[7.205, 7.071, 7.054], [9.049, 7.385, 9.32], [7.91, 3.58, 2.157], [5.97, 9.481, 6.679], [4.767, 7.244, 7.914], [0.15, 6.371, 3.421], [1.413, 3.766, 2.719], [3.701, 9.39, 2.014], [7.488, 0.86, 1.982], [2.371, 6.999, 6.376], [4.14, 8.609, 5.014], [6.158, 10.2, 3.942], [4.779, 6.043, 5.491], [2.124, 4.508, 5.317], [9.017, 5.202, 7.705], [2.942, 6.263, 3.444], [3.528, 0.455, 0.241], [10.378, 4.643, 1.461], [7.825, 2.901, 6.674], [4.898, 3.507, 5.746], [8.111, 6.079, 2.612], [0.774, 2.14, 0.633], [9.193, 2.319, 0.147], [6.074, 4.494, 7.843], [9.922, 4.209, 4.398], [3.479, 4.759, 7.882], [3.956, 2.989, 10.13], [5.39, 7.498, 2.469], [5.977, 9.992, 0.895], [0.474, 8.028, 8.113], [7.321, 4.801, 5.035], [7.79, 8.835, 2.582], [10.283, 1.968, 2.745], [5.184, 2.019, 8.124]]}}, "structure_relaxed_by_dft": {"cubic_cell_side_angstrom": 11.03, "positions_angstrom": {"Cu": [[6.136, 5.189, 0.702], [8.999, 6.514, 5.158], [3.066, 1.703, 4.632], [5.764, 0.967, 5.456], [10.963, 8.066, 5.443], [1.187, 8.51, 1.378], [8.375, 8.91, 5.198], [10.928, 1.67, 9.252], [5.92, 1.142, 10.459], [7.227, 0.063, 8.548], [5.027, 7.932, 10.637], [2.503, 7.119, 9.246], [10.085, 1.555, 5.52], [6.729, 7.337, 4.546], [9.813, 7.427, 1.196], [1.539, 3.26, 8.847], [0.44, 6.554, 10.616], [3.76, 0.006, 6.45], [2.851, 9.384, 8.039], [0.622, 0.015, 4.156], [2.03, 4.766, 10.577], [1.405, 10.972, 1.881], [8.674, 9.303, 7.666], [7.916, 0.12, 5.959], [4.608, 0.866, 2.654], [9.112, 10.848, 3.814], [1.734, 8.542, 3.82], [6.889, 8.657, 9.257], [2.902, 9.174, 10.516], [3.176, 7.025, 0.727], [1.056, 10.743, 10.469], [0.655, 5.683, 8.356], [4.873, 10.167, 9.222], [8.389, 5.005, 10.847], [10.525, 4.234, 9.848], [7.286, 7.301, 0.516], [5.614, 2.799, 1.194], [9.393, 0.895, 7.642], [5.714, 5.035, 3.068], [6.674, 6.199, 9.515], [10.293, 10.252, 6.068], [0.623, 10.814, 7.971], [4.363, 5.557, 9.975], [10.407, 8.917, 3.177], [5.976, 2.542, 3.662], [8.494, 9.221, 0.024], [10.638, 3.419, 7.173], [11.028, 5.632, 6.129], [6.672, 3.42, 9.85], [3.879, 3.636, 3.461], [10.035, 10.749, 1.316], [9.761, 10.528, 9.547], [1.361, 1.584, 6.627], [2.66, 0.746, 8.857], [3.839, 4.748, 1.287], [1.679, 9.747, 5.993], [8.105, 2.081, 4.454]], "P": [[10.804, 8.74, 10.556], [0.788, 2.47, 4.57], [3.248, 2.505, 1.465], [1.45, 5.908, 1.538], [7.944, 0.332, 10.782], [9.699, 7.257, 7.17], [8.878, 2.826, 8.888], [3.019, 10.511, 4.131], [3.157, 2.616, 7.518]], "W": [[7.147, 7.089, 7.042], [9.145, 7.127, 9.462], [7.907, 3.593, 2.308], [5.984, 9.52, 6.75], [4.716, 7.535, 7.91], [0.04, 6.348, 3.461], [1.468, 3.75, 2.622], [3.713, 9.38, 2.041], [7.573, 0.938, 2.097], [2.35, 7.171, 6.393], [4.234, 8.544, 5.06], [6.159, 10.092, 3.78], [4.724, 5.896, 5.401], [2.129, 4.482, 5.248], [8.551, 5.015, 7.843], [2.984, 6.293, 3.479], [3.561, 0.541, 0.243], [10.35, 4.625, 1.42], [7.397, 2.642, 6.965], [4.795, 3.33, 5.88], [8.276, 6.05, 2.724], [0.963, 2.216, 0.502], [9.24, 2.327, 0.249], [5.744, 4.692, 7.776], [9.914, 4.135, 4.326], [3.168, 5.075, 7.662], [3.954, 2.901, 10.003], [5.342, 7.5, 2.455], [6.006, 10.036, 1.009], [0.451, 8.361, 8.228], [7.28, 4.614, 5.071], [7.829, 8.763, 2.569], [10.326, 1.945, 2.67], [5.273, 1.619, 8.001]]}}, "notes_on_the_results": {"known_limit": "A later test found that the cells of amorphous Cu₅₇W₃₄P₉ have partly unmixed. On average, W is 51% of the atoms in a cell's richer half and 19% in the other, where a random mix would give about 42% and 26%. The means over the cells may therefore depend on their size, and needn't be a uniform film's."}, "run_times": ["tight r²SCAN relaxation in our DFT code, 6 runs (100 atoms): 32 to 100 s each on 16 vCPUs (AMD EPYC).", "r²SCAN relaxations in our DFT code at a strain of each sign, 19 runs (100 atoms): 63 to 166 s each on 16 vCPUs (AMD EPYC, Intel Xeon)."]}